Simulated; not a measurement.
{"formula": "Sr2PdAs3", "space_group": "Fmmm", "property": "plasma frequency and Fermi velocity", "method": {"name": "r²SCAN+rVV10", "program": "The DFT code and BoltzTraP2 26.3.1", "known_error": "In our tests on 28 metals, its plasma frequencies missed the measured ones by 13% in the median and were mostly too high, most of all in the magnets Fe and FeSn, at 1.7 and 2.6 times the measured."}, "notes": ["BoltzTraP2 interpolated the bands from 136 irreducible k-points. The sums over the Fermi surface are at 300 K, without spin–orbit coupling. The plasma frequency is Drude's, unscreened. All electrons are taken to have one mean free path λ, which isn't calculated. Correlations that make electrons heavier are left out."], "structure": {"cell": {"a": 8.796, "b": 9.317, "c": 14.305}, "sites": [["Sr", "8f", 0.25, 0.25, 0.25], ["Sr", "8g", 0.2428, 0, 0], ["Pd", "8i", 0, 0, 0.3235], ["As", "8i", 0, 0, 0.1537], ["As", "16m", 0, 0.2234, 0.4152]], "relaxed_in": "r²SCAN+rVV10", "starting_structure": "a calculated one from the Alexandria database"}, "values": {"plasma_frequency_eV": 3.01, "rms_fermi_velocity_1e5_m_per_s": 4.42, "resistivity_times_mean_free_path_1e-16_ohm_m2": 28.5, "lowest_plasma_frequency_eV": 1.47, "highest_plasma_frequency_eV": 4.52, "resistivity_times_mean_free_path_along_best_axis_1e-16_ohm_m2": 14.8, "resistivity_times_mean_free_path_along_worst_axis_1e-16_ohm_m2": 84.4}, "ground_state": {"method": "r²SCAN+rVV10", "program": "dft", "energy_above_hull_meV_per_atom": 75, "magnetic_order": "none"}, "notes_on_the_results": {"notes": ["The plasma frequency is 4.52 eV along b, 2.13 along c and 1.47 along a, with a root mean square of 3.01. On their own k-mesh, these sums have 0.43 states per eV and atom at the Fermi level.", "The resistivity times λ is 14.8 × 10⁻¹⁶ Ω m² along b, 38.3 along c and 84.4 along a, with a harmonic mean of 28.5."]}, "run_times": {"this_property": ["r²SCAN+rVV10 single point with band energies, 3 runs (12 atoms, 144 k-points): from 12 s (bands at 54 k-points) to 29 s (bands at 320 k-points) on 16 vCPUs, summing to 53 s.", "BoltzTraP2, band interpolation and Boltzmann transport, 2 runs (12 atoms, 4 bands): 3 s (54 irreducible k-points) and 3 s (136 irreducible k-points) on 4 vCPUs (AMD EPYC).", "Together these used 15 vCPU-minutes."]}}